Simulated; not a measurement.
{"step": "MoHCl4* → MoCl4* + H*", "face": "Mo(110)", "about": "Part of a network of reactions for the thermal atomic layer deposition of Mo on itself. The slab was cut from the crystal at rev-vdW-DF2's lattice (a = 3.149 Å), and is 6.7 Å thick, with its lowest 50% of atoms held. In rev-vdW-DF2's tests of this slab with Cl, CO and an adatom, a finer k-mesh than the energies' moved an energy of adsorption by up to 0.03 eV (1.5%), a wider cell (where the site was the same) by 0.02 eV (0.8%), and more held layers by 0.02 eV (0.9%), where the percentages are of those energies' mean size. ", "method": "Plane-wave PAW DFT in our DFT code. rev-vdW-DF2 made the structures and vibrations, from starts that learned potentials proposed, and r²SCAN+rVV10, optB88-vdW and RPBE are single points on those structures. optB88-vdW is close kin to rev-vdW-DF2, so their agreement shows little, and RPBE has no dispersion, so it binds large fragments too weakly. A star marks what is adsorbed. Each fragment is alone in its cell on a clean face, where a film that grows is crowded and rough. Energies are electronic, with no zero-point energy unless they say so. The slab is Mo64, with its lowest 32 atoms held, in a cell of 1.12 nm² by 22.5 Å, with a dipole correction. Its k-mesh is 2×2 shifted for structures and 3×3 for energies, which are extrapolated from a Gaussian smearing of 0.2 eV. Each energy had a search for lower electronic states. rev-vdW-DF2's also tested for a magnet, and the other methods have spin only where it found one. Wavenumbers are with the slab held still, so by the reduced mass the stretch of a bond to one of its atoms is too low, by up to about half where that atom is much the lighter. Reactants and products are each at their lowest found, and apart, from runs that aren't among those timed here. For a metal complex that any cycle doses, a whole silane, H2, O2, O3 and N2O, that is only among the forms in which it lands from the gas. Atoms count as bonded within 1.22 times the sum of their covalent radii plus 0.1 Å, and hollows of different stacking aren't told apart.", "search": "The learned potential PET-MAD began 36 scans and 80 guesses with the bonds half made, and refined the lowest. Another learned potential climbed from 32 copies of the lowest tops. DFT tried 4 of the lowest paths, and a lower one may exist. Moves between sites and conformers are taken to be faster than the step. One calculator jumped between all these structures, which is the likely cause of any warning on its trajectory's energy.", "known_errors": ["Against 15 barriers of small molecules on Ru, Rh, Ir and NiAl, derived from measurements (three are those of functionals that match molecular beams, one of them RPBE), the mean absolute error was 0.41 eV (46% of the mean size) in rev-vdW-DF2, 0.50 (55%) in r²SCAN+rVV10, 0.35 (39%) in optB88-vdW and 0.16 (18%) in RPBE. On average rev-vdW-DF2 put the 7 from the gas 0.56 eV (77%) too low, the 5 splittings on the surface 0.29 eV (31%) too low and the 3 recombinations 0.28 eV (22%) too high. In rev-vdW-DF2, 29 differences between them of over 0.2 eV (0.87 on average) were 58% off, and 86% had the right sign. So rev-vdW-DF2 missed our pass mark (0.2 eV and 25%, with differences under 50% off and 85% right in sign). RPBE met it. Trends between faces are barely tested. No measured case had a halogen, a precursor or a large ligand, or was on Mo or a silicide.", "In all 26 whole reactions that were checked against tabulated enthalpies (of metal halides, carbonyls and RuO₄), all four methods put the way from the gaseous precursor to the film too far uphill, by a mean 1.6 to 1.9 eV a molecule (47% to 57% of the mean size). Their spread doesn't show this error, and how it's shared among the steps is unknown.", "A random 162 steps were searched again on PET-MAD alone, about three times as hard and from another seed. In rev-vdW-DF2 its top was over 0.1 eV lower (about 14% of a typical barrier) in 24, and that much higher in 11. Only 10 of the lower ones were converged saddles that lead to the products, and those were at most 0.5 eV lower.", "As a test of the program alone, VASP made r²SCAN+rVV10 single points on the same structures for 1099 steps of smaller fragments without spin. Its barriers differed from our DFT code's by a mean 0.004 eV (0.6% of their mean size), and by at most 0.03."], "outcome": "The top is a saddle that was converged on DFT's forces, with a negative curvature along its mode. DFT relaxations from its two sides gave the structures before and after it. Those could stop at 0.05 eV/Å, so either may be a shelf and no true minimum. The saddle's mode hardly changes the reacting Mo–H distance, so it's mainly another motion, such as a turn, a slide or an approach to the slab.", "top_above_the_reactants_eV": {"rev-vdW-DF2": 0.39, "r²SCAN+rVV10": 0.5, "optB88-vdW": 0.33, "RPBE": 0.29, "range": "0.21 eV, 56% of their mean size (0.17 eV without RPBE)"}, "reaction_energy_eV": {"rev-vdW-DF2": -1.11, "r²SCAN+rVV10": -1.16, "optB88-vdW": -1.13, "RPBE": -1.22, "range": "0.11 eV, 10% of their mean size (0.05 eV without RPBE)", "signs": "agree"}, "rates": {"about": "By transition-state theory, at kT/h over the highest in free energy of the top and the two sides, with no tunnelling, diffusion or count of equivalent paths. Where two fragments meet, a constant is per site, and is to be multiplied by both coverages. The adsorbate's atoms vibrate harmonically on a rigid slab, with imaginary modes and those under 50 cm⁻¹ raised to that, which understates the entropy of what is loosely bound.", "°C": [200, 300, 400], "forward": {"rev-vdW-DF2_zero_point_change_to_the_top_eV": 0.0, "rev-vdW-DF2_prefactor_over_the_top_at_300_°C_per_s": "1.9e+12", "log10_rate_constant_per_s": {"rev-vdW-DF2": [8.1, 8.9, 9.4], "r²SCAN+rVV10": [7.0, 7.9, 8.5], "optB88-vdW": [8.8, 9.4, 9.9], "RPBE": [9.3, 9.8, 10.2], "range": [2.3, 1.9, 1.7], "range_without_RPBE": [1.8, 1.5, 1.4]}}, "backward": {"rev-vdW-DF2_zero_point_change_to_the_top_eV": 0.0, "rev-vdW-DF2_prefactor_over_the_top_at_300_°C_per_s": "2.6e+12", "log10_rate_constant_per_s": {"rev-vdW-DF2": [-3.6, -0.8, 1.2], "r²SCAN+rVV10": [-5.3, -2.2, 0.0], "optB88-vdW": [-3.1, -0.4, 1.6], "RPBE": [-3.7, -0.8, 1.2], "range": [2.2, 1.8, 1.6], "range_without_RPBE": [2.2, 1.8, 1.6]}}}, "in_rev-vdW-DF2": {"apart": {"MoHCl4*": "Mo to 4 Mo; Cl to 3 Mo; Cl to 2 Mo (×3)", "MoCl4*": "Mo to 4 Mo; Cl to 1 Mo (×2); Cl to 3 Mo (×2)", "H*": "H to 3 Mo"}, "along_the_path": {"before": {"eV_against_the_top_on_the_structures_mesh": -0.16, "parting_Mo1–H6_Å": 1.7, "bonded": "Mo to 3 Mo; Cl to 2 Mo (×2); Cl to 1 Mo (×2)"}, "top": {"eV_against_the_top_on_the_structures_mesh": 0.0, "parting_Mo1–H6_Å": 1.76, "bonded": "Mo to 3 Mo; Cl to 2 Mo (×2); Cl to 1 Mo (×2)"}, "after": {"eV_against_the_top_on_the_structures_mesh": -1.51, "parting_Mo1–H6_Å": 4.49, "bonded": "Mo to 3 Mo; Cl to 2 Mo (×3); Cl to 3 Mo; H to 3 Mo"}}, "at_the_top": {"bonds_to_the_slab_Å": {"Mo1–Mo(s)": [2.28, 3.41, 3.46], "Cl2–Mo(s)": [2.53, 2.66], "Cl3–Mo(s)": [2.5], "Cl4–Mo(s)": [2.55, 2.62], "Cl5–Mo(s)": [2.49]}, "own_bonds_Å": {"Mo1–Cl2": 2.59, "Mo1–Cl3": 2.5, "Mo1–Cl4": 2.59, "Mo1–Cl5": 2.51, "Mo1–H6": 1.76}, "bader_charge_e": -1.55, "bader_charges_e": {"Mo1": 1.0, "Cl2": -0.57, "Cl3": -0.56, "Cl4": -0.57, "Cl5": -0.56, "H6": -0.29}, "work_function_eV": {"clean": 4.84, "with_it": 4.75}, "d_band_centre_of_the_bonded_atoms_when_clean_eV": -0.21, "largest_move_of_a_slab_atom_Å": 0.16, "wavenumbers_cm-1": "196i 39 70 95 143 153 156 174 199 199 208 213 219 243 253 284 972 1460", "structure_Å": "Mo1 0.00 0.00 2.16; Cl2 0.45 2.55 2.25; Cl3 0.65 -2.37 2.59; Cl4 -2.24 -1.30 2.24; Cl5 2.46 0.23 2.59; H6 -1.44 0.99 2.01; Mo(s) -2.72 0.01 0.11; Mo(s) 0.12 -0.04 -0.12; Mo(s) -0.87 2.63 0.09; Mo(s) 1.92 2.57 0.03; Mo(s) 1.02 -2.65 0.14; Mo(s) -1.74 -2.62 0.03; Mo(s) 2.87 -0.02 0.14"}}, "run_times": ["a search for a fragment's poses with the learned potential PET-MAD (70 atoms): 586 s on 16 vCPUs (Intel Xeon).", "a search for a step's saddles with the learned potential PET-MAD (70 atoms): 2,070 s on 16 vCPUs (Intel Xeon).", "rev-vdW-DF2 search for a saddle and its ends in our DFT code, with the learned potential PET-MAD choosing the steps, 2 runs (70 atoms): 567 to 2,002 s each on 16 vCPUs (AMD EPYC).", "rev-vdW-DF2 relaxation of a slab in our DFT code (64 atoms): 29 s on 16 vCPUs (AMD EPYC).", "rev-vdW-DF2 single point on a slab in our DFT code, with a search for lower electronic states, 3 runs (64 to 70 atoms): 19 to 260 s each on 16 vCPUs (AMD EPYC).", "r²SCAN+rVV10 single point on a slab in our DFT code, with a search for lower electronic states, 2 runs (64 to 70 atoms): 123 to 187 s each on 16 vCPUs (AMD EPYC, Intel Xeon).", "optB88-vdW single point on a slab in our DFT code, with a search for lower electronic states, 2 runs (64 to 70 atoms): 37 to 172 s each on 16 vCPUs (AMD EPYC, Intel Xeon).", "RPBE single point on a slab in our DFT code, with a search for lower electronic states, 2 runs (64 to 70 atoms): 32 to 33 s each on 16 vCPUs (AMD EPYC).", "searches for saddles and their ends with a learned potential, and not DFT (70 atoms): 10 s on one shared H100.", "rev-vdW-DF2 force constants of an adsorbate by finite differences in our DFT code (70 atoms): 621 s on 16 vCPUs (AMD EPYC)."]}